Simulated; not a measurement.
{"formula": "BiAlO3", "space_group": "P2_1/c", "property": "spin–orbit splittings at the band edges", "method": {"name": "r²SCAN with spin–orbit coupling", "program": "dft", "known_error": "In our tests on 11 semiconductors with no atom heavier than tellurium, r²SCAN's split-off energies were typically 5% under the measured ones (in Carrier and Wei, arXiv:cond-mat/0403409), while its gaps are usually too narrow, and its spin splittings have had only one test against measurement (Sakano et al., arXiv:1205.3005)."}, "notes": ["The bands, and so the gap, were made self-consistent with spin–orbit coupling, with no atom moved.", "The crystal has an inversion, which with time reversal keeps every level twofold, so no band's spins are split.", "Coordinates of k are in the reciprocal axes of the conventional cell.", "The remaining notes are on the crystal's structure and ground state.", "With spin–orbit coupling a gap in r²SCAN is usually too narrow, so it needn't be nearer the real one than the gap without."], "caution": "The crystal's structure or ground state is in some doubt; see the notes after the results.", "values": {"r²SCAN_gap_without_the_coupling_eV": 3.41, "r²SCAN_gap_with_the_coupling_eV": 3.17, "valence_top_at": "near k = (0.31, 0.27, −0.38)", "conduction_bottom_at": "zone-boundary point k = (0.5, 0, 0)", "valence_spin_splitting_meV": 0, "valence_spin_splitting_coefficient_α_eV_Å": 0, "conduction_spin_splitting_meV": 0, "conduction_spin_splitting_coefficient_α_eV_Å": 0}, "structure": {"cell": {"a": 7.154, "b": 5.027, "c": 8.712, "beta": 117.71}, "sites": [["Bi", "4e", 0.2103, 0.2235, 0.1193], ["Al", "4e", 0.4057, 0.7399, 0.4871], ["O", "4e", 0.1531, 0.6453, 0.472], ["O", "4e", 0.3348, 0.0708, 0.382], ["O", "4e", 0.4769, 0.5474, 0.3478]], "relaxed_in": "r²SCAN", "starting_structure": "a calculated one from the Alexandria database"}, "ground_state": {"method": "r²SCAN", "program": "dft", "energy_above_hull_meV_per_atom": 103, "magnetic_order": "none"}, "notes_on_the_results": {"notes": ["Without the coupling, neither edge is a threefold level that lies clear of the other bands, so no split-off energy is given.", "The remaining notes are on the crystal's structure and ground state.", "Another structure of this formula, one built by analogy with a form of BiGaO₃, in space group Pcca, lies 57 meV per atom below the crystal.", "Another structure of this formula, a measured one (COD 4002369) in space group R3c, lies 50 meV per atom below the crystal.", "Without spin–orbit coupling, a wide gap in r²SCAN of an oxide of Bi is typically within about 10% of the measured edge of absorption."]}, "run_times": {"this_property": ["r²SCAN+SOC single point with band energies (20 atoms, 36 k-points, with a search for the band edges over many further k-points): 11 s on 16 vCPUs (AMD EPYC)."]}}